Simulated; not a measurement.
{"title": "Zn dissolved in NbSi₂", "series": ["Guests in NbSi₂, between the sites", "Guests in NbSi₂, on the Nb site", "Guests in NbSi₂, on the Si site", "Zn in silicides, between the sites", "Zn in silicides, on a metal's site", "Zn in silicides, on a non-metal's site"], "method": "Plane-wave PAW DFT in our DFT code, in a neutral periodic cell of the ideal crystal, of fixed size, at 0 K, with no zero-point energy or spin–orbit coupling. The learned potential PET-OMat-S 1.0 proposed starting structures, and gives none of the values. r²SCAN relaxed them with quicker settings: a 2×2×2 k-mesh, a smearing of 0.2 eV, coarser grids, larger cores for a host's late metals, and plane waves that fade out around 390 eV. r²SCAN's energies are single points at those structures, on a 5×5×5 mesh (interpolated from a coarser one) with that cutoff at 390 eV and a search for lower electronic and magnetic states, and are extrapolated from a smearing of 0.1 eV to none. PBEsol, RPBE and optB86b-vdW gave single points on the coarse mesh, with spin only where r²SCAN has moments and with those structures stretched to each one's own lattice, and take r²SCAN's correction for the mesh.", "definitions": "A solution energy is that of putting one guest atom in the crystal, and is positive where that costs energy. The guest comes from hexagonal close-packed Zn. A removed host atom goes to a reservoir at either of two limits. Each is where the host meets that pure element (body-centred cubic Nb; diamond-cubic Si) or, if that comes first, where the other element's vacancies cost nothing. Each method has its own limits, which are named as in r²SCAN. These are outer bounds, which ignore antisites, the host's other compounds and any that the guest would form. A relaxation volume is by how much the defect would swell the crystal at a fixed shape (which the bulk modulus also assumes), from the cell's pressure. The strain energy is roughly what that swelling would take off the solution energy, and hasn't been taken off. A route's highest saddle includes the making of any vacancy, and so is its activation energy in equilibrium, along its easiest direction. Routes and sites that aren't listed aren't compared, and may be lower.", "known_errors": "These solution energies haven't been checked against measurements. Interstitials' barriers in compounds haven't been checked against measurements. In compounds, activation energies were on average 51% off the measured ones, and 9 of 10 were too high. That misses our mark for the values. In tests, a final mesh 1.6 times as dense moved 9 solution energies by 0.03 eV on average (0.9% of their size, and 0.06 eV at most). Cells of twice the size moved 15 solution energies by 0.05 eV on average (1.4% of their size, and 0.19 eV at most). VASP in our DFT code's place moved 9 solution energies by 0.01 eV on average (0.3% of their size, and 0.03 eV at most).", "host": {"name": "NbSi₂", "structure": "CrSi₂ type", "space_group": "P6_222 (180)", "r²SCAN lattice constants, Å": [4.795, 4.795, 6.582], "r²SCAN bulk modulus, GPa": 185, "supercell": "162 sites, at least 13.16 Å from their images", "formation energy, eV per atom": {"r²SCAN": -0.54, "PBEsol": -0.66, "RPBE": -0.53, "optB86b-vdW": -0.53}, "r²SCAN mean Bader charges, e": {"Nb": 0.9, "Si": -0.45}, "r²SCAN chemical potentials, in eV from the pure elements'": {"Nb-rich": {"Nb": 0.0, "Si": -0.8}, "Si-rich": {"Nb": -1.61, "Si": 0.0}}}, "sites": {"on the Nb site": {"solution energy, eV": {"against pure Nb": {"r²SCAN": 3.97, "PBEsol": 3.67, "RPBE": 3.61, "optB86b-vdW": 3.64}, "Nb-rich": {"r²SCAN": 3.97, "PBEsol": 3.67, "RPBE": 3.61, "optB86b-vdW": 3.64}, "Si-rich": {"r²SCAN": 2.36, "PBEsol": 1.7, "RPBE": 2.04, "optB86b-vdW": 2.04}}, "agreement": "r²SCAN, PBEsol, RPBE and optB86b-vdW put its value against pure Nb from 3.61 to 3.97 eV, a spread of 9% of r²SCAN's value.", "in r²SCAN": {"guest's nearest atoms' distances, Å": {"Si": [2.61, 2.61, 2.62, 2.62, 2.75, 2.75, 2.77, 2.77, 2.9, 2.96], "Nb": [3.22, 3.23, 3.26, 3.27]}, "guest's Bader charge, e": 0.41, "guest's Bader volume, Å³": 11.9, "guest's moment, μB": 0.0, "relaxation volume, Å³": 0.2, "those distances in the perfect crystal, Å": {"Si": [2.61, 2.61, 2.61, 2.61, 2.74, 2.74, 2.74, 2.74, 2.84, 2.84], "Nb": [3.25, 3.25, 3.25, 3.25]}, "guest's distance from the site, Å": 0.03, "largest move of a host atom, Å": 0.1, "strain energy of the fixed cell, eV": 0.0, "atoms around the guest (x y z from it, Å)": "Si 1.20 -0.63 -2.23; Si -1.20 -0.63 2.24; Si -1.20 0.70 -2.23; Si 1.19 0.70 2.23; Si 2.42 -1.31 0.03; Si -2.42 -1.31 -0.02; Si 2.41 1.37 -0.02; Si -2.42 1.37 0.03; Si 0.00 -2.90 0.01; Si 0.00 2.96 0.01; Nb -1.19 -2.04 -2.19; Nb 1.18 -2.04 2.21; Nb 1.18 2.10 -2.20; Nb -1.19 2.10 2.21"}}, "on the Si site": {"solution energy, eV": {"against pure Si": {"r²SCAN": 0.83, "PBEsol": 1.03, "RPBE": 0.87, "optB86b-vdW": 0.83}, "Nb-rich": {"r²SCAN": 0.03, "PBEsol": 0.04, "RPBE": 0.08, "optB86b-vdW": 0.04}, "Si-rich": {"r²SCAN": 0.83, "PBEsol": 1.03, "RPBE": 0.87, "optB86b-vdW": 0.83}}, "agreement": "r²SCAN, PBEsol, RPBE and optB86b-vdW put its value against pure Si from 0.83 to 1.03 eV, a spread of 24% of r²SCAN's value.", "in r²SCAN": {"guest's nearest atoms' distances, Å": {"Si": [2.55, 2.55, 2.67, 2.74, 2.75, 3.17, 3.17, 3.27, 3.27], "Nb": [2.67, 2.67, 2.8, 2.81, 2.84]}, "guest's Bader charge, e": -0.09, "guest's Bader volume, Å³": 12.7, "guest's moment, μB": 0.0, "relaxation volume, Å³": 2.7, "those distances in the perfect crystal, Å": {"Si": [2.56, 2.56, 2.63, 2.84, 2.84, 3.16, 3.16], "Nb": [2.61, 2.61, 2.74, 2.74, 2.84]}, "guest's distance from the site, Å": 0.06, "largest move of a host atom, Å": 0.07, "strain energy of the fixed cell, eV": 0.0, "atoms around the guest (x y z from it, Å)": "Si -0.05 -1.33 -2.18; Si -1.18 0.62 2.18; Nb 0.00 1.42 -2.26; Nb 1.23 -0.71 2.26; Si -2.31 -1.34 0.00; Si 0.07 2.74 -0.01; Si 2.41 -1.31 0.01; Nb -2.42 1.41 0.00; Nb 0.01 -2.81 0.00; Nb 2.46 1.42 0.00; Si -1.18 -1.98 2.17; Si -2.31 -0.03 -2.17; Si 2.43 -0.02 -2.18; Si 1.20 2.12 2.18"}}, "added, as an interstitial": {"solution energy, eV": {"r²SCAN": 3.24, "PBEsol": 3.34, "RPBE": 3.41, "optB86b-vdW": 3.26}, "agreement": "r²SCAN, PBEsol, RPBE and optB86b-vdW put it from 3.24 to 3.41 eV, a spread of 5% of r²SCAN's value.", "in r²SCAN": {"form": "The guest lies off the sites, 1.71 Å from the nearest.", "guest's nearest atoms' distances, Å": {"Si": [2.19, 2.19, 2.19, 2.19], "Nb": [2.68, 2.68, 2.68, 2.68]}, "guest's Bader charge, e": -0.97, "guest's Bader volume, Å³": 13.6, "guest's moment, μB": 0.0, "relaxation volume, Å³": 18.4, "atoms around the guest (x y z from it, Å)": "Si -1.34 -1.06 1.37; Si -1.35 1.05 -1.37; Si 1.34 1.06 1.37; Si 1.35 -1.05 -1.37; Nb -1.19 2.12 1.12; Nb 1.19 -2.12 1.12; Nb -1.20 -2.12 -1.13; Nb 1.20 2.12 -1.13", "strain energy of the fixed cell, eV": 0.08}}}, "compared": {"Nb-rich": {"lowest of these sites": {"r²SCAN": "Si site", "PBEsol": "Si site", "RPBE": "Si site", "optB86b-vdW": "Si site"}, "each route's highest saddle over the guest on its lowest site, eV": {"as an interstitial": {"r²SCAN": 4.0, "PBEsol": 4.06, "RPBE": 3.98, "optB86b-vdW": 3.95}, "by Si vacancies": {"r²SCAN": 2.46, "PBEsol": 2.6, "RPBE": 2.26, "optB86b-vdW": 2.39}}, "lowest of these routes": {"r²SCAN": "by Si vacancies", "PBEsol": "by Si vacancies", "RPBE": "by Si vacancies", "optB86b-vdW": "by Si vacancies"}}, "Si-rich": {"lowest of these sites": {"r²SCAN": "Si site", "PBEsol": "Si site", "RPBE": "Si site", "optB86b-vdW": "Si site"}, "each route's highest saddle over the guest on its lowest site, eV": {"as an interstitial": {"r²SCAN": 3.2, "PBEsol": 3.07, "RPBE": 3.19, "optB86b-vdW": 3.15}, "by Si vacancies": {"r²SCAN": 3.26, "PBEsol": 3.58, "RPBE": 3.05, "optB86b-vdW": 3.19}}, "lowest of these routes": {"r²SCAN": "as an interstitial", "PBEsol": "as an interstitial", "RPBE": "by Si vacancies", "optB86b-vdW": "as an interstitial"}}}, "run_times": ["r²SCAN relaxation of the perfect supercell, in our DFT code (162 atoms): 75 s on 16 vCPUs (AMD EPYC).", "r²SCAN single points at the full cutoff, on the fine mesh with a search for lower electronic states, and on the coarse mesh, in our DFT code, 8 runs (162 to 163 atoms): 33 to 44 s each on one H100.", "single points in PBEsol, RPBE, optB86b-vdW, in our DFT code, 4 runs (162 to 163 atoms): 11 to 31 s each on one H100.", "relaxations of a reference crystal or molecule in each functional, in our DFT code, 8 runs (1 to 9 atoms): 5 to 38 s each on 8 vCPUs (AMD EPYC).", "a search for single sites' forms with the learned potential PET-OMat-S 1.0, which only proposes structures, 2 runs (162 atoms): 56 to 66 s each on 4 vCPUs (AMD EPYC, Intel Xeon).", "r²SCAN relaxations of one site, in our DFT code, 2 runs (162 atoms): 138 to 196 s each on 8 vCPUs (AMD EPYC 9755).", "a search for forms and paths with the learned potential PET-OMat-S 1.0, which only proposes structures (163 atoms): 760 s on 8 vCPUs (AMD EPYC).", "a stretch of the search for the lowest path, which is many r²SCAN relaxations and elastic bands, in our DFT code (163 atoms): 146 s on one H100."]}